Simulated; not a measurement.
{"material": "P6₃/mmc Er(0001) on Imma BaAg₂(112)", "family": "joints between two conductors", "design": {"substrate": "BaAg2", "film": "Er", "fit": 1}, "method": "One abrupt interface between two stoichiometric slabs in vacuum, at 0 K, with the film strained to the substrate. Indices are on the axes of each space group's standard setting. Each crystal was relaxed beforehand in r²SCAN+rVV10 in VASP. The learned potential PET-MAD ranked its faces and endings, and with D3 chose the arrangement, and but for magnetic metals and some other magnets set the film's thinning and inner displacements and each slab's far face, which DFT holds as they are. r²SCAN+rVV10 in our DFT code (PAW, 480 eV, dipole correction) relaxed up to 6 Å on each side of the interface, and the same atoms of each slab alone, for up to three pairs of endings. The values are those of the pair with the highest work of separation less the cost of its two cuts, which is the potential's less what the bare slabs gain in DFT.", "check_against_measurements": {"summary": "The works were compared with published values for 30 pairs. The 6 pairs of solid elements, whose values rest on estimated surface energies, were 0.27 J/m² off (root mean square), but the 24 of a metal on a carbide, nitride or boride, mostly measured as liquid drops and then raised by 28% (the median by which the solid metals' calculated surface energies exceed their liquids' measured surface tensions), were 1.3 J/m² too high on average, and their differences hardly beat predicting none (1.15 against 1.26 J/m²). The work functions of 41 faces, nearly all of elements, were 0.31 eV off, and 0.11 eV too low on average. Works between other compounds, and the distance, are unchecked. About a fifth of the library was added after this comparison: most of its magnets, ordered alloys and semimetals, every crystal of over 24 atoms, and those with Pr, Nd or a noble gas.", "properties": {"work of separation": {"bar": "missed, with an error in a change of 1.18 J/m², against a bar of 0.45 and 1.44 for predicting no change", "least_change_taken_as_resolved": "1.45 J/m²"}, "contact potential": {"bar": "missed, with an error in a change of 0.41 eV, against a bar of 0.30 and 0.82 for predicting no change", "least_change_taken_as_resolved": "0.45 eV"}}}, "known_limit": "Where our DFT code holds a lanthanide's 4f shell in the core, it uses pslibrary's PAW files with an added f projector. That projector was set by agreement with VASP, so a repeat in VASP isn't wholly independent.", "warnings": ["The 4f electrons of Er are held in the core, as for a trivalent atom, by pslibrary's PAW files with an added f projector that was set by agreement with VASP.", "Nothing tests how far the two crystals would react in time, or whether this interface could be grown. Other faces, endings or oxygen contents can give very different values."], "substrate": {"formula": "BaAg2", "space_group": "Imma", "lattice_lengths_A": [4.95, 7.989, 8.359], "face": "(112)", "cells_in_the_ending": 1, "outer_planes_before_relaxing": "Ag, BaAg at 0.4 Å, BaAg at 1.2 Å, Ag at 1.6 Å", "on_the_relaxed_bare_face": "each element's outermost atom lies at a depth of 0.0 Å for Ag and 0.1 Å for Ba", "bare_work_function_eV": 2.82}, "film": {"formula": "Er", "space_group": "P6_3/mmc", "lattice_lengths_A": [3.568, 3.568, 5.516], "face": "(0001)", "cells_in_the_ending": 1, "outer_planes_before_relaxing": "Er, Er at 2.8 Å", "note": "The lattice lengths are the unstrained crystal's, and the bare levels the strained film's.", "bare_work_function_eV": 3.37}, "fit": "5 cells of Er(0001) on 1 of BaAg₂(112), with [1-100] along [11-1], in 55.7 Å² and 49 atoms; the film is strained by +1.8% and −0.7% in the plane and −0.4% along its normal", "values": {"work_of_separation_J_per_m2": 1.86, "shortest_distance_across_A": 2.89, "contact_potential_eV": 0.55}, "standard_errors": {}, "definitions": {"work_of_separation_J_per_m2": "The energy to part the interface into two relaxed slabs, with the film still strained.", "shortest_distance_across_A": "The shortest distance between an atom of the substrate and one of the film.", "contact_potential_eV": "The film's work function less the substrate's, on the bare faces that join."}, "search": ["the learned potential PET-MAD, with D3's dispersion, relaxed 48 placings of 3 pairs of endings, and has a work of separation of 1.78 J/m² for this one", "BaAg₂ ends, before relaxing and in one cell of its face, in Ag, BaAg at 0.4 Å, BaAg at 1.2 Å, Ag at 1.6 Å", "Er ends, before relaxing and in one cell of its face, in Er, Er at 2.8 Å", "the potential has no spin, and was given Y in place of Er"], "other_endings": ["in the same DFT with BaAg₂ ending in BaAg, Ag at 0.5 Å, Ag at 1.8 Å, BaAg at 2.2 Å, which ranks 0.14 J/m² behind: contact potential +0.76 eV and work of separation 1.80 J/m², with a bare work function of 2.61 eV for BaAg₂ and Er–Ag nearest across (its joined cell's furthest atom, of Ag, moved 2.05 Å; less sure, for a rearranged joined cell)", "in the same DFT with BaAg₂ ending in BaAg, BaAg at 0.9 Å, Ag at 1.3 Å, Ag at 2.6 Å, which ranks 0.24 J/m² behind: contact potential +0.76 eV and work of separation 1.71 J/m², with a bare work function of 2.60 eV for BaAg₂ and Er–Ag nearest across (its joined cell's furthest atom, of Ag, moved 1.03 Å)"], "bonding": "shortest distance across 2.89 Å (Er–Ag, the film's atom first); contacts within 1.17 times their covalent radii and 0.7 Å of both atoms' shortest: Er–Ag 17.9 per nm² at 2.89–3.31 Å, Er–Ba 1.8 per nm² at 3.63 Å", "structure": {"cell_A": [[6.289, 0.0, 0.0], [3.127, 8.863, 0.0], [0.0, 0.0, 38.4]], "symbols": "Ag Ba Ag Ag Ba Ag Ag Ba Ag Ag Ba Ag Ag Ba Ag Ag Ba Ag Ag Ba Ag Ag Ba Ag Er Er Er Er Er Er Er Er Er Er Er Er Er Er Er Er Er Er Er Er Er Er Er Er Er", "substrate_atoms": 24, "positions_from_the_learned_potential_A": [[6.51, 5.94, 7.29], [2.06, 0.15, 7.45], [2.09, 3.94, 7.69], [8.34, 7.98, 8.28], [5.18, 2.79, 8.37], [3.99, 5.96, 8.61], [2.05, 2.42, 10.04], [7.2, 5.64, 10.41], [3.97, 0.41, 10.49], [4.0, 4.55, 11.15], [3.91, 8.17, 11.34], [5.93, 2.49, 11.64], [7.08, 7.87, 13.02], [2.83, 2.22, 13.25], [2.74, 5.79, 13.51], [5.88, 1.05, 14.06], [5.83, 4.64, 14.33], [4.65, 7.77, 14.61], [2.9, 4.5, 16.06], [7.81, 7.69, 16.31], [4.67, 2.48, 17.24], [4.64, 6.62, 17.3], [1.5, 1.37, 16.77], [6.74, 4.56, 17.52], [3.41, 8.1, 31.11], [4.49, 6.33, 28.35], [3.42, 8.11, 25.47], [4.47, 6.29, 22.56], [3.42, 8.07, 19.81], [3.43, 1.01, 31.11], [7.63, 8.11, 28.35], [3.43, 1.02, 25.47], [7.61, 8.12, 22.61], [3.49, 1.04, 19.82], [3.42, 4.55, 31.11], [4.5, 2.79, 28.35], [3.42, 4.57, 25.47], [4.47, 2.83, 22.58], [3.34, 4.54, 19.23], [6.57, 2.78, 31.11], [1.36, 1.02, 28.35], [6.57, 2.79, 25.47], [1.34, 1.0, 22.6], [6.47, 2.8, 19.88], [6.56, 6.32, 31.11], [7.64, 4.56, 28.35], [6.57, 6.34, 25.47], [7.68, 4.58, 22.56], [6.48, 6.39, 19.8]], "relaxed_positions_A": [[6.51, 5.94, 7.29], [2.06, 0.15, 7.45], [2.09, 3.94, 7.69], [8.34, 7.98, 8.28], [5.18, 2.79, 8.37], [3.99, 5.96, 8.61], [2.05, 2.42, 10.04], [7.2, 5.64, 10.41], [3.97, 0.41, 10.49], [4.0, 4.55, 11.15], [3.91, 8.17, 11.34], [5.93, 2.49, 11.64], [7.09, 7.86, 13.04], [2.86, 2.21, 13.26], [2.76, 5.77, 13.54], [5.92, 1.02, 14.04], [5.87, 4.65, 14.39], [4.66, 7.77, 14.63], [2.93, 4.53, 16.14], [7.84, 7.73, 16.33], [4.67, 2.55, 17.35], [4.67, 6.65, 17.37], [1.5, 1.38, 16.83], [6.8, 4.6, 17.6], [3.37, 8.09, 30.86], [4.44, 6.33, 28.1], [3.37, 8.11, 25.22], [4.42, 6.29, 22.45], [3.4, 8.1, 19.82], [3.38, 1.0, 30.86], [7.59, 8.1, 28.1], [3.39, 1.02, 25.22], [7.59, 8.12, 22.52], [3.47, 1.04, 19.85], [3.37, 4.55, 30.86], [4.45, 2.78, 28.1], [3.38, 4.56, 25.22], [4.42, 2.83, 22.48], [3.35, 4.56, 19.29], [6.52, 2.78, 30.86], [1.31, 1.01, 28.1], [6.53, 2.79, 25.22], [1.31, 1.0, 22.49], [6.45, 2.81, 19.88], [6.51, 6.32, 30.86], [7.59, 4.56, 28.1], [6.52, 6.33, 25.22], [7.64, 4.57, 22.45], [6.45, 6.41, 19.83]], "largest_force_eV_per_A": 0.025}, "run_times": ["structure search with the learned potential PET-MAD and D3 (49 atoms): 124 s on 16 vCPUs (AMD EPYC).", "r²SCAN+rVV10 relaxation of a slab in our DFT code, 7 runs (24 to 49 atoms): 29 to 377 s each on 16 vCPUs (Intel Xeon).", "r²SCAN+rVV10 single point of a slab in our DFT code, 7 runs (24 to 49 atoms): 25 to 194 s each on 16 vCPUs (AMD EPYC, Intel Xeon)."]}